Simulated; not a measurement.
{"formula": "BaCo2(PO4)2·H2O", "space_group": "C2", "property": "lattice thermal conductivity", "of": {"temperature_K": 300}, "method": {"name": "harmonic phonons by finite displacements in r²SCAN+U", "program": "Our DFT code for the forces and phonopy 4.13 for the interpolation, with our own scripts for the force constants and sums", "known_error": "In our tests of r²SCAN, 11 of 136 crystals with a measured structure had an imaginary mode, and in 7 crystals whose lowest mode was at 20i to 73i cm⁻¹, VASP's lay within 9 cm⁻¹ of it."}, "notes": ["Wavevectors q are in the reciprocal axes of the conventional cell.", "The remaining notes are on the crystal's structure and ground state.", "In our tests on oxides, the gap in r²SCAN with a U missed measured ones by 0.5 eV on average, and was about as often too wide as too narrow.", "r²SCAN+U can choose the wrong magnetic order, or give one to a crystal that really has none."], "caution": "Some of these results are doubtful; see the notes after them.", "structure": {"cell": {"a": 9.245, "b": 4.891, "c": 8.328, "beta": 91.85}, "sites": [["Ba", "2a", 0, 0, 0], ["Co", "4c", 0.1675, 0.4405, 0.6475], ["H", "4c", 0.0592, 0.0552, 0.4339], ["P", "4c", 0.1544, 0.5079, 0.2613], ["O", "2b", 0, 0.1713, 0.5], ["O", "4c", 0.0058, 0.5589, 0.7908], ["O", "4c", 0.1794, 0.1986, 0.2546], ["O", "4c", 0.1829, 0.6327, 0.4319], ["O", "4c", 0.2444, 0.1678, 0.8466]], "relaxed_in": "r²SCAN+U (U = 2.3 eV on Co)", "starting_structure": "a calculated one from the Materials Project"}, "values": {"conductivity_W_per_m_K": null}, "ground_state": {"method": "r²SCAN+U", "program": "our DFT code", "energy_above_hull_meV_per_atom": 6, "magnetic_order": "antiferromagnetic"}, "notes_on_the_results": {"notes": ["No conductivity was calculated, since the Boltzmann equation needs every phonon to be real.", "There are imaginary modes at 6 of the 6 wavevectors that were calculated. The lowest calculated mode is 187i cm⁻¹ at the zone-boundary point q = (1, 0, 0). It has 74% of its kinetic energy on H and 18% on O. H moves furthest. So the crystal would distort at 0 K, unless zero-point motion prevents it. Heat can make such a structure stable, which harmonic phonons can't show."]}, "run_times": {"this_property": ["Our DFT code, r²SCAN+U single point, 220 runs (spin-polarised): from 24 s (32 atoms, 32 k-points) to 1.9 min (64 atoms, 16 k-points) on 16 vCPUs, summing to 3.8 h.", "Our DFT code, PBEsol+U single point, 2 runs (32 atoms, 24 k-points, spin-polarised): 26 to 42 s each on 4 vCPUs (AMD EPYC).", "Our DFT code, PBEsol+U single point (32 atoms, 108 k-points, spin-polarised): 31 s on 16 vCPUs (AMD EPYC).", "Our DFT code, PBEsol+U search for the lowest filling of the orbitals (32 atoms, 9 k-points, spin-polarised, light settings): 69 s on 4 vCPUs (AMD EPYC).", "Our DFT code, PBEsol+U relaxation (32 atoms, 24 k-points, spin-polarised, 7 steps): 28 s on 16 vCPUs (AMD EPYC).", "Our DFT code, PBEsol+U single point with band energies, 2 runs (32 atoms, 108 k-points, spin-polarised): 33 s (bands at 12 k-points) and 58 s (bands at 64 k-points) on 16 vCPUs (AMD EPYC).", "Our DFT code, PBEsol+U DFPT permittivity and Born charges with their ground state (32 atoms, 24 k-points, 48-point k-mesh for the field's response in a reduced basis, spin-polarised): 4.9 min on 16 vCPUs (AMD EPYC).", "phonopy, phonon spectrum and thermal properties from given force constants (16 atoms): 9 s on 4 vCPUs (AMD EPYC).", "phonopy, phonon density of states from given force constants (16 atoms): 4 s on 4 vCPUs (AMD EPYC).", "Together these used 63 vCPU-hours."]}}